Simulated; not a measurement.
{"formula": "SrCaLaSbO6", "space_group": "Pc", "property": "second-order optical susceptibility", "method": {"name": "r²SCAN perturbation theory to third order, for the electrons at low frequency with the ions held", "program": "The DFT code, with our own scripts for the figures over directions", "known_error": "In our tests on 17 crystals with gaps over 1.5 eV in r²SCAN, a main entry was typically 15% from the one measured with infrared light and at worst 3 times it, in NaNO₂, and small entries were far rougher."}, "notes": ["The response has local fields but no excitons, and keeps r²SCAN's own gap, which is about 4.7 eV on its k-mesh, though a mesh can miss the band edges.", "d is half of χ⁽²⁾, in Voigt's notation with x along a, y along b and z normal to both. Symmetry, and Kleinman's at low frequency, gives the entries that aren't listed, and all change sign in the inverted crystal.", "A powder's d is Kurtz and Perry's root mean square over orientations, which ignores phase matching. The largest d is a size, without its sign.", "Miller's ratio is the powder's d over the cube of the mean linear susceptibility.", "The values leave out spin–orbit coupling.", "The remaining notes are on the crystal's structure and ground state.", "The gap in r²SCAN is typically 20 to 30% too narrow, by our tests."], "structure": {"cell": {"a": 5.767, "b": 5.931, "c": 10.051, "beta": 124.88}, "sites": [["Sr", "2a", 0, 0.2077, 0], ["Ca", "2a", 0.2615, 0.2449, 0.7501], ["La", "2a", 0.5228, 0.3019, 0.4978], ["Sb", "2a", 0.7616, 0.2488, 0.2505], ["O", "2a", 0.0984, 0.2163, 0.4804], ["O", "2a", 0.4425, 0.291, 0.0194], ["O", "2a", 0.5315, 0.0674, 0.3018], ["O", "2a", 0.6254, 0.481, 0.8066], ["O", "2a", 0.878, 0.0326, 0.6934], ["O", "2a", 0.9918, 0.4433, 0.2071]], "relaxed_in": "r²SCAN", "starting_structure": "a calculated one from the Alexandria database"}, "values": {"powder_d_pm_per_V": 1.87, "largest_d_with_pump_and_harmonic_polarised_alike_pm_per_V": 2.61, "light_polarised_for_that_d": "at θ = 67° from z and φ = 0° from x", "d_pm_per_V": {"d32": 1.98, "d31": -1.98, "d11": -1.33, "d13": 0.89, "d12": 0.75, "d33": 0.26}, "refractive_indices_for_light_polarised": {"at θ = 13° from z and φ = 0° from x": 1.938, "along b": 1.955, "at θ = 77° from z and φ = 180° from x": 1.964}, "miller_ratio_pm_per_V": 0.084}, "ground_state": {"method": "r²SCAN", "program": "dft", "energy_above_hull_meV_per_atom": 0, "magnetic_order": "none"}, "run_times": {"this_property": ["r²SCAN DFPT Raman tensors and χ⁽²⁾ with their ground state (20 atoms, 18 k-points, further k-points of its own for the field's response): 68 s on 16 vCPUs (AMD EPYC)."]}}